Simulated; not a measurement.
{"formula": "Ti3O3N2", "space_group": "Cmc2_1", "property": "refractive index and optical absorption", "method": {"name": "r²SCAN by independent particles, moved to HSE06's gap, without excitons, local fields, phonons or spin–orbit coupling", "program": "dft", "known_error": "In our tests on 54 crystals with direct gaps over 1.2 eV, it missed the refractive index measured below the gap by 3% on average, while Abbe numbers were about a quarter too high, and absorption near the edge was often only half the measured."}, "notes": ["The onsets share the error of HSE06's gap. In our tests on 25 oxides of early transition metals to which it gave 2 to 4 eV, HSE06 missed the measured gap, mostly an edge of absorption, by 0.4 eV on average, and was usually too wide.", "Coordinates of k are in the reciprocal axes of the conventional cell.", "The remaining notes are on the crystal's structure and ground state.", "The gap in r²SCAN is typically 20 to 30% too narrow, by our tests."], "values": {"refractive_index_at_long_wavelengths": 2.62, "electronic_permittivity": 6.84, "refractive_index_at_589_nm": 2.8, "refractive_index_at_589_nm_by_polarisation": {"along a": 2.68, "along b": 2.91, "along c": 2.81}, "birefringence_at_long_wavelengths": 0.196, "birefringence_at_589_nm": 0.229, "abbe_number": 11, "onset_of_direct_absorption_at_1_per_μm_eV": 3.19, "onset_above_band_gap_eV": 0.07, "onset_of_direct_absorption_at_10_per_μm_eV": 3.4, "direct_absorption_at_589_nm_per_μm": 0, "efficiency_of_an_ideal_solar_cell_0.5_μm_thick_by_direct_absorption_percent": 2.8}, "structure": {"cell": {"a": 3.74, "b": 9.86, "c": 9.971}, "sites": [["Ti", "4a", 0, 0.1339, 0], ["Ti", "4a", 0, 0.1345, 0.3908], ["Ti", "4a", 0, 0.1946, 0.6954], ["O", "4a", 0, 0.0454, 0.8222], ["O", "4a", 0, 0.246, 0.1805], ["O", "4a", 0, 0.3139, 0.5188], ["N", "4a", 0, 0.0463, 0.5585], ["N", "4a", 0, 0.3029, 0.8645]], "relaxed_in": "r²SCAN", "starting_structure": "a calculated one from the Materials Project"}, "ground_state": {"method": "r²SCAN", "program": "dft", "energy_above_hull_meV_per_atom": 60, "magnetic_order": "none"}, "notes_on_the_results": {"notes": ["Every transition is moved up by 0.98 eV, which makes the least direct gap 3.19 eV, as in HSE06. The band gap in HSE06 is 3.12 eV, and without phonons nothing is absorbed between the two.", "The transition across r²SCAN's least direct gap, at a point near k = (0, 0.33, 0), is weak: its Kane energy 2|p|²/m is 0.64 eV, as a mean over polarisations (1.9 along a, 0.00 along b and 0.00 along c). The first transition at that point whose mean Kane energy is 1 eV or more lies 3.00 eV higher.", "Some polarisation reaches 1 per μm at 3.19 eV, and at 3.38 eV all of them do, a spread of 0.19 eV. By axis, it is first reached at 3.19 eV along a, 3.38 eV along b and 3.32 eV along c.", "Up to 10 eV, the mean ε₂, smoothed, has peaks of 10 at 4.6 eV and 7.0 at 8.9 eV.", "Sunlight (AM1.5G) offers 1.3 mA/cm² above the band gap of 3.12 eV, of which a film 500 nm thick on a mirror, with no reflection at its front, absorbs 1.1 by direct transitions. With only the radiative loss of a perfect absorber with that gap, a film's efficiency would be 2.8%.", "The remaining notes are on the crystal's structure and ground state.", "Another structure of this formula, one from the Materials Project in space group Cm, lies 49 meV per atom below the crystal."]}, "run_times": {"this_property": ["HSE06 single point with band energies (16 atoms, 81 k-points, bands at 9 k-points): 55 s on 16 vCPUs (AMD EPYC).", "r²SCAN single point with independent-particle optics, 2 runs (16 atoms, 80 k-points): 27 s (1 k-point for the optics, 53 empty bands) and 6.9 min (73 empty bands) on 4 vCPUs (AMD EPYC).", "Together these used 44 vCPU-minutes."]}}